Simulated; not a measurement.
{"formula": "HfRh5Zn2", "space_group": "I4/mmm", "property": "Bader charges", "method": {"name": "r²SCAN, with Bader's analysis of the density", "program": "our DFT code", "known_error": "In our tests on over 100 crystals, our DFT code's and VASP's mean charges of an element differed by 0.01 e in the median, and by about 0.3 e at most, in perchlorates, where our DFT code's match a calculation with all the electrons."}, "notes": ["Sites are numbered by element in the order of the structure's list, and are given only where an element's atoms differ by 0.05 e or more.", "A Bader charge is not an oxidation state: in a salt it's usually smaller, and in an alloy it also counts how the atoms share the space.", "Our own script averages the atoms' charges, and gives any maximum of the density on a bond between two like atoms of a non-metal or metalloid to those atoms.", "Electrons between the atoms, as in an electride, count as an atom's unless the density has a maximum there.", "The values leave out spin–orbit coupling."], "values": {"mean_charges_e": {"Hf": 1.81, "Rh": -0.52, "Zn": 0.41}, "charges_of_unlike_sites_e": {"Rh1": -0.43, "Rh2": -0.55}, "mean_basin_volumes_Å3": {"Hf": 11.7, "Rh": 16.1, "Zn": 10.7}}, "structure": {"cell": {"a": 4.027, "c": 14.009}, "sites": [["Hf", "2a", 0, 0, 0], ["Rh", "2b", 0, 0, 0.5], ["Rh", "8g", 0, 0.5, 0.1328], ["Zn", "4e", 0, 0, 0.2498]], "relaxed_in": "r²SCAN", "starting_structure": "a calculated one from the Alexandria database"}, "ground_state": {"method": "r²SCAN", "program": "our DFT code", "energy_above_hull_meV_per_atom": 18, "magnetic_order": "none"}, "run_times": {"this_property": ["Our DFT code, r²SCAN single point with Bader charges (8 atoms, 800 k-points): 23 s on 4 vCPUs (AMD EPYC)."]}}